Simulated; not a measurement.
{"formula": "Ta5VW6", "space_group": "Immm", "property": "orbital make-up of the electronic states", "method": {"name": "r²SCAN, with Löwdin's projections of the states", "program": "our DFT code", "known_error": "In our tests on 61 crystals, our DFT code and VASP agreed within 0.05 eV on a centre and 1 point on a share nine times in ten, but another choice of orbitals often changes a share by 10 to 60% of itself, and typically moves a centre by 0.1 eV, or by 0.3 for an early metal's d and 0.7 for a metal's p."}, "notes": ["Our DFT code projects the states on free atoms' orbitals, made orthogonal by Löwdin's method, and our own script averages over energy, so counts and shares are approximate.", "A shell's centre is the mean energy of the middle 80% of its filled states, over all its element's atoms, and its marks are the means around their 10% and 90% points. Its count includes its share of the bonds, so a formally empty shell has one too.", "Energies are from the Fermi level, and states are counted down to −17 eV. A shell may have gaps between its marks, so its centre is a mean and needn't be a level. Weight in a distant band can pull a mark far out, and the centre too.", "Densities of states are of both spins, and are converged to about 5%, except beside narrow peaks and in dips. Those at the Fermi level are averaged over about 0.1 eV, so beside a steep edge they take in its tail.", "The rest of the states lies in shells that aren't named, such as most elements' outer s, or in no orbital, as between the atoms. Most metals' empty p shells aren't projected on, so their neighbours' counts and shares take in part of that weight.", "These states are calculated without spin–orbit coupling, which would split Ta 5d and W 5d."], "values": {"filled_shells": {"Ta 5d": {"electrons_per_atom": 4.0, "centre_eV": -2.17, "lower_mark_eV": -4.3, "upper_mark_eV": -0.5}, "V 3d": {"electrons_per_atom": 3.8, "centre_eV": -1.41, "lower_mark_eV": -3.6, "upper_mark_eV": -0.3}, "W 5d": {"electrons_per_atom": 5.0, "centre_eV": -2.05, "lower_mark_eV": -4.2, "upper_mark_eV": -0.5}}, "states_at_the_fermi_level_per_eV_per_atom": 0.78, "mean_states_per_eV_per_atom_in_ranges_from_the_fermi_level": {"−1.5 to 0 eV": 1.3, "−0.3 to 0 eV": 0.94, "0 to 0.3 eV": 0.55, "0 to 1.5 eV": 0.4}, "shares_at_the_fermi_level_percent": {"W 5d": 48, "Ta 5d": 27, "V 3d": 9, "the rest": 15}, "states_at_the_fermi_level_per_eV_per_atom_of_its_element": {"Ta 5d": 0.51, "V 3d": 0.88, "W 5d": 0.75}}, "structure": {"cell": {"a": 4.534, "b": 6.407, "c": 13.572}, "sites": [["Ta", "2a", 0, 0, 0], ["Ta", "4i", 0, 0, 0.3338], ["Ta", "4j", 0.5, 0, 0.1663], ["V", "2d", 0.5, 0, 0.5], ["W", "4h", 0, 0.2443, 0.5], ["W", "8l", 0, 0.2529, 0.1644]], "relaxed_in": "r²SCAN", "starting_structure": "a calculated one from the Alexandria database"}, "ground_state": {"method": "r²SCAN", "program": "our DFT code", "energy_above_hull_meV_per_atom": 51, "magnetic_order": "none"}, "notes_on_the_results": {"notes": ["Within 1.5 eV of the Fermi level the density of states, per eV and atom and averaged over about 0.1 eV, is highest (1.75) at −0.75 eV. It stays above half of that from −2.33 to −0.08 eV, which reaches beyond those 1.5 eV. Within 1.5 eV of the Fermi level it is lowest (0.31) at +0.80 eV."]}, "run_times": {"this_property": ["Our DFT code, r²SCAN single point with density of states (12 atoms, 8×8×8 k-mesh, 15×15×15 k-mesh for the density of states): 61 s on 16 vCPUs (AMD EPYC)."]}}